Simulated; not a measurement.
{"formula": "K5AuP2", "space_group": "P6_3/mmc", "property": "self-trapping of a carrier as a small polaron", "of": {"carrier": "electron"}, "method": {"name": "r²SCAN+rVV10 supercell at one k-point, searched from several distortions in PBEsol, with the carrier's self-interaction avoided by taking its energy from an orbital of the distorted, neutral cell and its forces from a run with a twentieth of it", "program": "VASP 6.6.1, with our DFT code for the permittivities", "known_error": "In 34 cases in oxides and halides, of which only three were free holes, it agreed with measurement on whether a carrier traps itself."}, "notes": ["A starting distortion around a single atom was calculated for K, and for no other element.", "Only a few of the crystal's bonds and sites were distorted, so a trap elsewhere isn't ruled out.", "The values leave out spin–orbit coupling."], "caution": "The crystal's structure or ground state is in some doubt; see the notes after the results.", "structure": {"cell": {"a": 5.597, "c": 18.645}, "sites": [["K", "2c", "1/3", "2/3", 0.25], ["K", "4e", 0, 0, 0.1466], ["K", "4f", "1/3", "2/3", 0.049], ["Au", "2d", "1/3", "2/3", 0.75], ["P", "4f", "1/3", "2/3", 0.6221]], "relaxed_in": "r²SCAN+rVV10", "starting_structure": "a measured one from the Crystallography Open Database"}, "values": {"trapping_energy_eV": 0.0}, "ground_state": {"method": "r²SCAN+rVV10", "program": "our DFT code", "energy_above_hull_meV_per_atom": 0, "magnetic_order": "none"}, "notes_on_the_results": {"notes": ["The supercell has 48 atoms, and its images lie 9.7 Å apart. In that cell, at one mean-value k-point, away from Γ, VASP relaxed four starting distortions with PBEsol, in which none bound the electron, and then the likeliest of them with r²SCAN+rVV10. In r²SCAN+rVV10, at that k-point, the undistorted cell's lowest empty orbital is 60% on K, 28% on P and 12% on Au, counting only what lies within spheres about the atoms, which would miss much of it if it is s-like.", "No self-trapped electron was found. From the likeliest starting structure it spread too far to count as localised in both functionals, even when the forces that it exerts on the atoms were artificially increased. So the trapping energy is given as 0. A large polaron, wider than the cell, isn't ruled out.", "The remaining notes are on the crystal's structure and ground state.", "At its size, the gap in r²SCAN+rVV10 is typically 20 to 40% too narrow, by our tests, and can be under half the real one."]}, "run_times": {"this_property": ["Our DFT code, r²SCAN single point, 2 runs (16 atoms): 14 s (32 k-points) and 22 s (98 k-points) on 4 vCPUs (AMD EPYC).", "Our DFT code, r²SCAN single point with band energies (16 atoms, 72 k-points, bands at 47 k-points): 10 s on 16 vCPUs (AMD EPYC).", "Our DFT code, r²SCAN single point with band energies (16 atoms, 72 k-points, bands at 8 k-points): 22 s on 4 vCPUs (AMD EPYC).", "Our DFT code, r²SCAN DFPT Γ-point phonons, permittivity and Born charges with their ground state (16 atoms, 72 k-points, further k-points of its own for the field's response): 91 s on 16 vCPUs (AMD EPYC).", "Our DFT code, r²SCAN DFPT Γ-point phonons with their ground state (16 atoms, 243 k-points): 1.7 min on 16 vCPUs (AMD EPYC).", "pydefect, finite-size charge corrections: 3 s on 4 vCPUs (AMD EPYC)."]}}